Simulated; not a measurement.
{"formula": "ScTi3Rh12", "space_group": "P4/mmm", "property": "optical response and colour of a metal", "method": {"name": "r²SCAN", "program": "dft", "known_error": "In our tests on 21 metals, its reflectance near 633 nm missed the measured one by 4 percentage points in the median, but by 19 to 28 in copper, TiN and AuAl₂, and in an earlier test by 38 in VN."}, "notes": ["The spectrum is that of independent particles, without local fields or spin–orbit coupling. The free electrons' damping isn't calculated, but taken as 0.1 eV. The transitions between bands are smeared by 0.1 eV, and their lifetimes, which would smooth peaks and dips, are left out.", "A reflectance is a flat surface's at normal incidence, and the colour is that of its mirror reflection in daylight. They and ε are means over polarisations. The film is free-standing and has that mean ε, and the sunlight is AM1.5G. The sphere is far smaller than the wavelength, and a value for a range is a mean over photon energy. The dip is the lowest clear local minimum from 390 to 750 nm, and its place is only rough.", "The lowest plasmon is taken as the first energy at which ε₁ rises through zero with an ε₂ under 2, or under 5 if that zero is sharp. The strongest peak of energy loss can lie far higher. Over 8 eV ε₁ often grazes zero, so the plasmon can be many eV wide, and another zero could have counted. Its energy hasn't been tested against measurement."], "values": {"unscreened_plasma_energy_of_free_electrons_eV": 5.44, "least_unscreened_plasma_energy_over_polarisations_eV": 5.17, "polarisation_of_plasmon_and_onset": "none, as they are those of the mean ε", "lowest_plasmon_eV": 9.76, "interband_onset_eV": null, "reflectance_percent": {"450 nm": 65, "550 nm": 64, "633 nm": 67, "650 nm": 67}, "permittivity_at_633_nm": {"ε1": -6.7, "ε2": 38}, "dip_in_reflectance": {"wavelength_nm": 490, "reflectance_percent": 62}, "interband_ε2": {"0.5 eV": 48, "0.75 eV": 38, "1 eV": 67, "1.25 eV": 52, "1.5 eV": 45, "2 eV": 37, "3 eV": 27, "5 eV": 7.5}, "plasmonic_quality_−ε1/ε2_at_633_nm": 0.18, "colour_CIELAB": {"L*": 84, "a*": 2, "b*": 0, "C*": 2}, "sunlight_absorbed_by_an_opaque_piece_percent": 32, "daylight_through_a_10_nm_film_percent": 12, "width_of_hyperbolic_range_eV": 0.0, "absorption_of_a_small_sphere_in_water_um2_per_um3": {"400 to 700 nm": 8.1, "700 to 1350 nm": 2.9}, "mean_interband_ε2_from_800_to_2500_nm": 50}, "structure": {"cell": {"a": 3.838, "c": 15.376}, "sites": [["Sc", "1a", 0, 0, 0], ["Ti", "1b", 0, 0, 0.5], ["Ti", "2g", 0, 0, 0.2515], ["Rh", "1c", 0.5, 0.5, 0], ["Rh", "1d", 0.5, 0.5, 0.5], ["Rh", "2h", 0.5, 0.5, 0.253], ["Rh", "4i", 0, 0.5, 0.1311], ["Rh", "4i", 0, 0.5, 0.3764]], "relaxed_in": "r²SCAN", "starting_structure": "a guess, made by putting other elements into another crystal's structure, and relaxing or resizing it with learned potentials"}, "ground_state": {"method": "r²SCAN", "program": "dft", "energy_above_hull_meV_per_atom": 3, "magnetic_order": "none"}, "notes_on_the_results": {"notes": ["The free electrons' plasma energy is 5.44 eV (5.6 across c and 5.2 along c). The mean ε₁ first rises through zero at 0.76 eV, but with an ε₂ of 46 that is too damped to count as a plasmon. The lowest zero that is sharp, or has little loss, is the plasmon at 9.76 eV.", "Up to 8 eV, the mean ε₂ of the transitions between bands has a local peak of 67 at 1.0 eV. It is already over 1 at 0.3 eV, the lowest energy that is looked at, so no onset is given. A clear window, in which it stays under 1 just above the plasmon, is looked for only where the plasmon lies under 5 eV.", "At 633 nm, depending on the polarisation, it reflects 67% across c and 65% along c, a contrast of 3 points by the unrounded values.", "The absorption of a small sphere of it in water has no strong, clear peak between 0.5 and 5 eV, but rises to 58 μm² per μm³ by 5 eV. The sphere's plasmon needs ε₁ near −3.5 and a small ε₂."]}, "run_times": {"this_property": ["r²SCAN single point with independent-particle optics (16 atoms, 256 k-points, 128-point k-mesh for the optics, 280 bands, k·p interpolation between the k-points): 6.0 min on 4 vCPUs (Intel Xeon)."]}}